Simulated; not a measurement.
{"formula": "CoCr2O4", "space_group": "Fd-3m", "property": "relaxed structure and ground state", "method": {"name": "PBE", "program": "VASP 6.6.1", "in_general": "The crystal is relaxed with density functional theory in VASP, a plane-wave PAW code, using PBE, a GGA functional, with spin. DFT starts from a learned potential's guess (PET-MAD or PET-OMat) where that lies near the starting structure, and from the starting structure too where the guess goes far. A few collinear magnetic orders are tried wherever a moment survives, and the relaxation keeps the starting symmetry unless such an order lowers it. All this is at 0 K, for perfectly ordered crystals, without zero-point energy, spin–orbit coupling, a Hubbard U or long-range dispersion forces. VASP gives the energies, forces and stresses, and our own optimiser moves the atoms and the cell, with the stress corrected for the finite cutoff."}, "values": {"volume_Å3_per_atom": 10.38, "density_g_per_cm3": 5.19, "formation_energy_eV_per_atom": -1.657, "band_gap_eV": 0.56, "least_direct_gap_eV": 0.62, "magnetic_order": "ferrimagnetic", "net_spin_moment_μB_per_formula_unit": 0.0, "largest_atomic_spin_moment_μB": 2.32}, "structure": {"origin_choice": 2, "cell": {"a": 8.346}, "sites": [["Co", "8a", 0.125, 0.125, 0.125], ["Cr", "16d", 0.5, 0.5, 0.5], ["O", "32e", 0.2609, 0.2609, 0.2609]], "relaxed_in": "PBE", "starting_structure": "a measured one from the Crystallography Open Database", "before_relaxation": {"space_group": "Fd-3m", "origin_choice": 2, "cell": {"a": 8.335}, "sites": [["Co", "8a", 0.125, 0.125, 0.125], ["Cr", "16d", 0.5, 0.5, 0.5], ["O", "32e", 0.261, 0.261, 0.261]]}}, "measured": ["Measured at an unlisted temperature: a = 8.335 Å (Polyhedron, 1986; COD 9013147). The relaxed volume is 0.4% larger. In the measured cell, the relaxed fractional coordinates put every atom within 0.01 Å of its measured place."], "notes_on_the_results": {"notes": ["Relaxed CoCr₂O₄: space group Fd-3m, 14 atoms in the primitive cell, 10.38 Å³ per atom, 5.19 g/cm³", "Neighbours: Co has 4 O at 1.97 Å [CoO₄ tetrahedron]. Cr has 6 O at 2.00 Å [CrO₆ octahedron, angles 85 to 95°]. O has 1 Co at 1.97 Å and 3 Cr at 2.00 Å. The shortest Cr–Cr distance is 2.95 Å, Co–Cr 3.46 Å and Co–Co 3.61 Å.", "Formation energy: −1.657 eV per atom, from ferromagnetic hcp Co (space group P6_3/mmc), antiferromagnetic bcc Cr (space group Im-3m) and O₂ molecules.", "Magnetism: ferrimagnetic, with no net moment. Spins are opposed in half of the Cr–Cr pairs at 2.95 Å and in 3/4 of the Co–Cr pairs at 3.46 Å. The moments within atomic spheres, whose radii are about 0.4 of each atom's shortest bond and so grow with it, are Co 2.24; Cr 2.32 and −2.29; O 0.06 μB.", "This is the lowest state found from 11 collinear starts. On the structure relaxed from parallel spins, rougher runs with fewer k-points give the states these energies in meV per Co or Cr atom, by the share of pairs that are opposed: Co opposed to Cr (none of Cr–Cr at 2.97 Å, all of Co–Cr at 3.49 Å and none of Co–Co at 3.64 Å), −139; this order (half of Cr–Cr at 2.97 Å, 3/4 of Co–Cr at 3.49 Å and none of Co–Co at 3.64 Å), −134; 2/3 of Cr–Cr at 2.97 Å, half of Co–Cr at 3.49 Å and all of Co–Co at 3.64 Å, −116; parallel, 0. With each relaxed and with the full k-points, this state lies 146 meV per Co or Cr atom below parallel spins. The order that is lowest in the list ends 2.6 meV per Co or Cr atom above this one. The list leaves out further states, from −115 up.", "This order strains the crystal by up to 1.5% and shifts atoms by up to 0.01 Å, which is averaged out in the structure above.", "Band gap (PBE): 0.56 eV, indirect, from a point near k = (0.78, 0.41, 0.11) to X. Both edges belong to the spin of the negative moments. The least direct gap within one spin is 0.62 eV, at X. Here k is in the reciprocal axes of the conventional cell."]}, "run_times": {"this_calculation": ["VASP, PBE single point, 17 runs (14 atoms): from 26 s (4×4×4 k-mesh, light settings) to 2.1 min (4×4×4 k-mesh, spin-polarised, light settings) on 16 vCPUs, summing to 21 min.", "VASP, PBE single point, 2 runs (28 atoms, 32 k-points, spin-polarised, light settings): 3.2 to 3.8 min each on 32 vCPUs (AMD EPYC).", "The learned potential PET-OMat, finite-difference Hessian to precondition DFT's relaxation, 3 runs (14 atoms): 4 to 5 s each on 4 vCPUs (AMD EPYC), summing to 14 s.", "VASP, PBE relaxation, 3 runs (14 atoms, 4×4×4 k-mesh, spin-polarised): from 68 s (2 steps) to 4.4 min (3 steps) on 16 vCPUs, summing to 7.3 min.", "VASP, PBE single point with band energies (14 atoms, 5×5×5 k-mesh, bands at 144 k-points, spin-polarised): 9.5 min on 16 vCPUs (AMD EPYC).", "Together these used 14 vCPU-hours."]}}